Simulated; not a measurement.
{"formula": "LuBiO3", "space_group": "Pnma", "property": "point defect", "of": {"defect": "N on O's site", "site": ["O", "8d", 0.1828, 0.5635, 0.669]}, "method": {"name": "r²SCAN supercell at one k-point, searched from several starting structures in PBEsol, corrected for its size, and set against HSE06's band edges", "program": "VASP 6.6.1, with our DFT code for the band edges and the permittivity, and pydefect 0.10.1 for the correction", "known_error": "Twenty-four acceptors' levels were 0.26 eV from measured ones on average, and mostly too deep, and localised holes were up to 0.8 eV too deep; formation energies were 0.5 eV off for Schottky and Frenkel pairs, nearly all in halides, and a like calculation of neutral oxygen vacancies was 0.8 eV off."}, "notes": ["N₂ and O₂ are taken as no richer than at 1000 K and 1 bar, and all else is at 0 K.", "The remaining notes are on the crystal's structure and ground state.", "With spin–orbit coupling a gap in r²SCAN is usually too narrow, so it needn't be nearer the real one than the gap without."], "caution": "Some of these results are doubtful; see the notes after them.", "structure": {"cell": {"a": 6.122, "b": 8.282, "c": 5.683}, "sites": [["Lu", "4a", 0, 0, 0], ["Bi", "4c", 0.0333, 0.25, 0.4878], ["O", "4c", 0.4538, 0.25, 0.639], ["O", "8d", 0.1828, 0.5635, 0.669]], "relaxed_in": "r²SCAN", "starting_structure": "a calculated one from the Open Quantum Materials Database"}, "values": {"host_band_gap_eV": 3.96, "stable_charges": [3, 1, 0, -1], "further_charges_may_be_stable": true, "transition_levels": [{"charges": "+3/+1", "above_valence_band_eV": 0.63, "below_conduction_band_eV": 3.33}, {"charges": "+1/0", "above_valence_band_eV": 0.67, "below_conduction_band_eV": 3.29}, {"charges": "0/-1", "above_valence_band_eV": 0.82, "below_conduction_band_eV": 3.14, "kind": "hole localised at the defect"}], "formation_energy_with_fermi_level_at_valence_band_top_eV": {"+3": 1.97, "+2": 2.69, "+1": 3.23, "0": 3.9, "-1": 4.72}, "formation_energy_with_fermi_level_in_mid_gap_eV": 2.74, "growth_for_these_energies": {"favours_the_defect": "most", "chemical_potentials_from_elements_at_0_K_eV": {"N": -1.03, "O": -2.14}, "in_equilibrium_with": ["the phases into which the crystal would decompose, in its place", "elemental Bi", "N₂ gas at 1000 K and 1 bar", "solid Bi₂O₃ from the Materials Project"]}, "unpaired_electrons": {"+3": 0, "+1": 0, "0": 1, "-1": 0}}, "ground_state": {"method": "r²SCAN", "program": "our DFT code", "energy_above_hull_meV_per_atom": 36, "magnetic_order": "none"}, "notes_on_the_results": {"notes": ["Charges from +3 to −1 were calculated, in a supercell of 80 atoms whose images lie 11.4 Å apart. There, at one mean-value k-point, away from Γ, VASP relaxed 17 defect structures with PBEsol, and then, with r²SCAN, the best at each charge that the defect held. A relaxation stops, often at its first step in the second functional, once it is predicted to gain under 4 meV more in the first or 8 meV in the second, and that gain is counted. One that runs out of steps may have up to 50 meV left. The size correction (after Kumagai and Oba) uses a static permittivity of 25 to 45 by axis. Of two sites it is on the one that is lowest at a charge of −1, by 0.21 eV in PBEsol. Its other charges were started only there, and on another site its levels may differ.", "Aligned by the mean electrostatic potential, HSE06's valence-band top lies 0.46 eV below r²SCAN's, and its conduction-band bottom 0.17 eV above r²SCAN's, whose gap is 3.33 eV with the supercell's settings. These values leave out spin–orbit coupling, which narrows the ground state's gap by 0.46 eV. Unless it is said below, a deep level stays put while those edges move, so its depth changes by that edge's shift.", "The level (+3/+1) takes more than one electron at once, but there the charge +2 lies 0.10 eV higher, so near that a negative U isn't shown. At the level (0/−1) the hole is localised on and around one Bi (one with 1 N and 3 O neighbours). Its energy is taken from the orbital that it empties, in the distorted cell with that orbital filled, since r²SCAN would spread it out, and moves with the valence-band top from r²SCAN to HSE06. In our tests holes that spread this far over their neighbours came out 0.2 to 0.3 eV too deep in a cell of the usual size.", "At a charge of −1, it has 2 Bi at 2.19 to 2.31 Å and 2 Lu at 2.32 Å, where O had 1 Bi at 2.22 Å and 2 Lu at 2.24 Å. At a charge of +1, it has 2 Bi at 2.14 to 2.49 Å and 2 Lu at 2.31 to 2.41 Å, where O had 1 Bi at 2.22 Å and 2 Lu at 2.24 Å, and lies 0.3 Å off the site. At a charge of +3, it has 1 O at 1.35 Å and 1 Lu at 2.42 Å, where O had 1 Bi at 2.22 Å and 2 Lu at 2.24 Å (of which 1 Lu is now 2.46 Å away and 1 Bi is now 2.43 Å away), and lies 0.6 Å off the site, and one O atom has moved 2.3 Å towards the defect's site. At a charge of 0 the defect has the localised hole. 27% of its orbital is on one Bi, with 24% on one N and 24% in all on three O nearby. The Bi's bond to N, of 2.19 Å, shortens by 0.02 Å, and its 3 bonds to O, of 2.23 to 2.65 Å, shorten by between 0.02 and 0.08 Å.", "These energies put the crystal 36 meV per atom above its competing phases of other formulas, so it is taken as level with them, which narrows the chemical potentials' range or fixes them.", "The following capture's numbers are only for information, and aren't settled, since the carrier is loosely trapped, and in GaN such a one's emission came out 0.8 eV too low. At a charge of 0 the defect can capture an electron from the conduction-band bottom, which frees 3.14 eV. The atoms then move, by 3.8 amu^½ Å in mass-weighted distance, and give 0.69 eV to phonons, so the emission peaks at 2.45 eV. Of that relaxation, 0.28 eV is the correction for the cell's size, mostly for the ions' polarisation beyond it. The motion and its forces are only those within the cell. By the forces that set off that motion, the phonons' mean energy is 53 meV, and so the Huang–Rhys factor is 13. That makes the band 0.45 eV wide at half its height in the cold, and 0.51 eV at 300 K. The two states' parabolas cross 2.2 eV up, which is the classical barrier to capture without light. Any error in HSE06's gap passes into these energies.", "Whether the perfect crystal traps a hole as deeply isn't known.", "The charge 0 is stable by only 0.07 eV, which is within this method's error, so it may not be stable at all. Only the nearest neighbours are listed, so longer bonds may be left out. In such a compound of Bi, HSE06's gap may be too wide as well as too narrow, and the levels' depths err with it. The edges' error also passes into the formation energies of charged states, and of those with a shallow or localised carrier.", "Another form of this crystal is 5 meV per atom lower, so this one may be unstable to a distortion that this supercell can't hold.", "The remaining notes are on the crystal's structure and ground state.", "Without spin–orbit coupling, a wide gap in r²SCAN of an oxide of Bi is typically within about 10% of the measured edge of absorption."]}, "run_times": {"this_property": ["Our DFT code, r²SCAN single point (20 atoms, 36 k-points): 10 s on 4 vCPUs (AMD EPYC).", "Our DFT code, HSE06 single point with band energies (20 atoms, 24 k-points, bands at 3 k-points): 95 s on 16 vCPUs (AMD EPYC).", "Our DFT code, r²SCAN single point with band energies (20 atoms, 64 k-points, bands at 4 k-points): 17 s on 4 vCPUs (AMD EPYC).", "Our DFT code, r²SCAN DFPT Γ-point phonons, permittivity and Born charges with their ground state (20 atoms, 36 k-points, further k-points of its own for the field's response): 74 s on 16 vCPUs (AMD EPYC).", "pydefect, finite-size charge corrections, 25 runs: 2 to 4 s each on 4 vCPUs, summing to 65 s.", "Its runs, timed or not, include those on the perfect crystal, and any on an element, but not those behind its hull of competing phases."]}}